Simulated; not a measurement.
{"formula": "Hf4Pd15Au", "space_group": "P4/mmm", "property": "electric field gradients and quadrupole couplings", "method": {"name": "r²SCAN", "program": "our DFT code", "known_error": "These runs use's own PAW data, which differ from the ground state's."}, "notes": ["The gradients are for atoms at rest. Vzz is the tensor's principal value of largest size. A coupling is the size of eQVzz/h, for the isotope's tabulated quadrupole moment Q (Stone, IAEA, INDC(NDS)-0833, 2021). A site's number counts its element's sites in the structure's order.", "Spin–orbit coupling is left out, which can move the gradients at and beside Hf and Au. In our tests it moved some heavy elements' by next to nothing, and Bi's in Bi₂Se₃ by over half."], "caution": "Some of these results are doubtful; see the notes after them.", "values": {"sites": {"Hf1": {"Vzz_1e21_V_per_m2": 0.62, "asymmetry": 0.0, "isotope": "177Hf", "quadrupole_coupling_size_MHz": 50.8, "highest_NQR_line_MHz": 10.9}, "Hf2": {"Vzz_1e21_V_per_m2": -1.19, "asymmetry": 0.0, "isotope": "177Hf", "quadrupole_coupling_size_MHz": 96.9, "highest_NQR_line_MHz": 20.8}, "Pd1": {"Vzz_1e21_V_per_m2": 0.72, "asymmetry": 0.0, "isotope": "105Pd", "quadrupole_coupling_size_MHz": 11.4, "highest_NQR_line_MHz": 3.43}, "Pd2": {"Vzz_1e21_V_per_m2": -9.44, "asymmetry": 0.06, "isotope": "105Pd", "quadrupole_coupling_size_MHz": 151, "highest_NQR_line_MHz": 45.2}, "Pd3": {"Vzz_1e21_V_per_m2": -9.71, "asymmetry": 0.0, "isotope": "105Pd", "quadrupole_coupling_size_MHz": 155, "highest_NQR_line_MHz": 46.5}, "Pd4": {"Vzz_1e21_V_per_m2": -9.45, "asymmetry": 0.0, "isotope": "105Pd", "quadrupole_coupling_size_MHz": 151, "highest_NQR_line_MHz": 45.3}, "Pd5": {"Vzz_1e21_V_per_m2": -5.8, "asymmetry": 0.2, "isotope": "105Pd", "quadrupole_coupling_size_MHz": 92.5, "highest_NQR_line_MHz": 27.5}, "Pd6": {"Vzz_1e21_V_per_m2": -9.35, "asymmetry": 0.08, "isotope": "105Pd", "quadrupole_coupling_size_MHz": 149, "highest_NQR_line_MHz": 44.7}, "Au": {"Vzz_1e21_V_per_m2": 3.18, "asymmetry": 0.0, "Vzz_axis": "along c", "isotope": "197Au", "quadrupole_coupling_size_MHz": 42.1, "highest_NQR_line_MHz": 21.1}}}, "structure": {"cell": {"a": 3.978, "c": 19.924}, "sites": [["Hf", "2g", 0, 0, 0.1962], ["Hf", "2g", 0, 0, 0.3994], ["Pd", "1c", 0.5, 0.5, 0], ["Pd", "2e", 0, 0.5, 0.5], ["Pd", "2h", 0.5, 0.5, 0.2025], ["Pd", "2h", 0.5, 0.5, 0.4006], ["Pd", "4i", 0, 0.5, 0.1035], ["Pd", "4i", 0, 0.5, 0.3014], ["Au", "1a", 0, 0, 0]], "relaxed_in": "r²SCAN", "starting_structure": "a guess, made by putting other elements into another crystal's structure, and relaxing or resizing it with learned potentials"}, "ground_state": {"method": "r²SCAN", "program": "our DFT code", "energy_above_hull_meV_per_atom": 0, "magnetic_order": "none"}, "notes_on_the_results": {"notes": ["At Au, a coarser mesh of k-points changes the gradient by 20%.", "By Löwdin's projections in our DFT code, Au's d orbitals hold 9.72 electrons, and dxy + dx²−y² − (dxz + dyz)/2 − dz² is −0.01, with z along the axis of Vzz. These counts move charge from anions to cations, so they compare only between sites with like neighbours, and to about 0.03 electron. A positive imbalance makes Vzz more positive, but uneven p orbitals, which aren't counted, often outweigh it.", "The gradient at Pd1, Pd2, Pd3, Pd4, Pd5 and Pd6 is what is left of large parts that cancel. In our repeats of gradients over 0.3 × 10²¹ V/m² that passed our other checks, our DFT code's and VASP's sizes differed by over a quarter at 3 of 36 sites of Pd.", "The gradient at Au is less sure than the known error says. Those of linear gold(I) were 11 to 38% too small, and those of square-planar gold(III) up to 1.9 mm/s off, most of all where the measured one is near zero.", "At Hf1, Hf2, Pd1, Pd2, Pd3, Pd4, Pd5 and Pd6, a coarser mesh of k-points may change the gradient by up to a quarter, or by 0.04 × 10²¹ V/m² where it is small."]}, "run_times": {"this_property": ["Our DFT code, r²SCAN single point with electric field gradients (20 atoms, 576 k-points): 2.0 min on 4 vCPUs (Intel Xeon).", "Our DFT code, r²SCAN single point with electric field gradients on a coarser k-mesh as a check (20 atoms, 324 k-points): 3.4 min on 4 vCPUs (Intel Xeon).", "Our DFT code, r²SCAN single point (20 atoms, 676 k-points): 83 s on 16 vCPUs (Intel Xeon).", "Together these used 44 vCPU-minutes."]}}